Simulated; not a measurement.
{"formula": "AgScSe2", "space_group": "Cm", "property": "relaxed structure and formation energy", "method": {"name": "r²SCAN", "program": "dft", "known_error": "On compounds other than oxides and halides in our tests, it missed measured formation enthalpies by 0.06 eV per atom and volumes by 1.6% on average. Its competing phases and elements may have used any of our builds. Put on one zero, their energies agreed within 0.13 meV per atom in nine of ten, but about one magnetic run in fifty ended in another state."}, "notes": ["The hull is built from a list of measured and predicted phases of these elements, in the same method. Most of those were relaxed by a learned potential and then loosely by DFT, which in a few left the potential's cell as it was.", "In our tests the cohesive energies of 22 transition metals missed by 0.4 eV per atom on average, and a compound carries its elements' errors in proportion.", "A label such as Ag1 counts that element's sites, in the structure's order.", "The formation energy is relative to fcc Ag, hcp Sc (ferromagnetic in r²SCAN, unlike the real metal; the moments lower that metal by about 40 meV per Sc atom) and trigonal Se.", "r²SCAN puts Cu's and Ag's filled d levels too high, so such a compound's gap is typically 0.6 to 1.1 eV too narrow, and can close."], "structure": {"cell": {"a": 12.989, "b": 5.323, "c": 5.575, "beta": 114.27}, "sites": [["Ag", "2a", 0, 0, 0], ["Ag", "2a", 0.2258, 0, 0.9251], ["Sc", "2a", 0.4555, 0, 0.5814], ["Sc", "2a", 0.703, 0, 0.2912], ["Se", "2a", 0.227, 0, 0.4041], ["Se", "2a", 0.4737, 0, 0.0843], ["Se", "2a", 0.6827, 0, 0.7936], ["Se", "2a", 0.93, 0, 0.4801]], "relaxed_in": "r²SCAN", "before_relaxation": {"source": "a calculated one from the Alexandria database", "space_group": "Cm", "cell": {"a": 13.128, "b": 5.262, "c": 5.665, "beta": 114.73}, "sites": [["Ag", "2a", 0, 0, 0], ["Ag", "2a", 0.2295, 0, 0.9671], ["Sc", "2a", 0.4514, 0, 0.6023], ["Sc", "2a", 0.699, 0, 0.3001], ["Se", "2a", 0.2235, 0, 0.4343], ["Se", "2a", 0.4701, 0, 0.1008], ["Se", "2a", 0.679, 0, 0.8103], ["Se", "2a", 0.9263, 0, 0.4845]]}}, "values": {"formation_energy_eV_per_atom": -1.229, "energy_above_hull_meV_per_atom": 52, "cohesive_energy_eV_per_atom": 4.22, "band_gap_eV": 0.72, "gap_is_direct": false, "least_direct_gap_eV": 1.46, "density_g_per_cm3": 5.87, "volume_Å3_per_atom": 21.96, "magnetic_order": "none", "dimensions_of_bonding": 3, "is_polar": true, "nearest_neighbours_Å": {"Ag–Se": 2.66, "Sc–Se": 2.68}, "neighbours": {"Ag1": "5 Se at 2.66 to 3.16 Å, 1 Ag at 3.13 Å and 2 Sc at 3.43 Å", "Ag2": "5 Se at 2.66 to 2.97 Å, 1 Ag at 3.13 Å and 2 Sc at 3.44 Å", "Sc1 and Sc2": "6 Se at 2.68 to 2.92 Å and 2 Ag at 3.43 to 3.44 Å [ScSe₆ octahedron, angles 80 to 101°]", "Se1": "3 Ag (1 at 2.66, 1 at 2.88 and 1 at 2.91 Å) and 3 Sc at 2.72 Å", "Se2": "3 Sc (1 at 2.71, 1 at 2.72 and 1 at 2.88 Å) and 3 Ag (2 at 2.75 and 1 at 2.97 Å)", "Se3": "3 Sc (1 at 2.68, 1 at 2.69 and 1 at 2.92 Å) and 2 Ag at 2.76 Å", "Se4": "2 Ag at 2.66 and 3.16 Å and 3 Sc (1 at 2.69 and 2 at 2.71 Å)"}, "shortest_distances_of_other_pairs_Å": {"Sc–Sc": 3.94}, "lowest_mixture_of_other_formulas": [{"formula": "Sc2Se3", "space_group": "Fddd", "share_of_atoms": 0.625, "formation_energy_eV_per_atom": -1.97, "structure_is_from": "the Materials Project"}, {"formula": "Ag2Se", "space_group": "P2_12_12_1", "share_of_atoms": 0.375, "formation_energy_eV_per_atom": -0.132, "structure_is_from": "the Materials Project"}], "energy_above_that_mixture_meV_per_atom": 52}, "measured": ["Measured on AgScSe2 (orthorhombic, AgErSe2 type, P212121): density 5.33 g/cm³ (X-ray density)."], "notes_on_the_results": {"notes": ["DFT reaches this structure both by itself and after a learned potential has taken the relaxation's first steps. No distortion of lower symmetry was looked for, except any that an order of spins or orbitals brings, so the crystal may be unstable against one.", "Through its 5 Se, each Ag shares edges with 6 Sc, and corners with 8 Ag (Ag–Se–Ag 69 to 179°) and 3 Sc. Through its 6 Se, each Sc shares edges with 6 Ag and 4 Sc, and corners with 3 Ag and 4 Sc (Sc–Se–Sc 156 to 171°).", "Another structure of this formula, one from the Materials Project in space group P-3m1, lies 52 meV per atom below the crystal. That structure has a formation energy of −1.281 eV per atom and 21.8 Å³ per atom, and is listed with 4 atoms in its primitive cell. On its own mesh of k-points, that structure's gap is 1.1 eV in r²SCAN. The Materials Project or the COD lists a sample in that space group.", "No moments survive from a start with parallel spins.", "The band gap is indirect, from the zone-boundary point k = (0.5, 0.5, −0.5) to the zone-boundary point k = (1, 0, 0). The least direct gap lies at the zone-boundary point k = (0.5, 0.5, −0.5). Here k is in the reciprocal axes of the conventional cell."]}, "run_times": {"relaxation_and_ground_state": ["The learned potential PET-MAD, first guess at the structure, which DFT may not use (8 atoms): 17 s on 4 vCPUs (AMD EPYC).", "r²SCAN single point, 5 runs (8 atoms): from 19 s to 43 s (both of those: 48 k-points, spin-polarised) on 4 vCPUs (Intel Xeon), summing to 2.4 min.", "r²SCAN relaxation (8 atoms, 120 k-points, 8 steps): 10 s on 16 vCPUs (AMD EPYC).", "r²SCAN relaxation (8 atoms, 48 k-points, 5 steps): 17 s on 4 vCPUs (Intel Xeon).", "r²SCAN single point with band energies (8 atoms, 128 k-points, bands at 173 k-points): 27 s on 16 vCPUs (Intel Xeon).", "r²SCAN single point with band energies (8 atoms, 128 k-points, bands at 12 k-points): 20 s on 4 vCPUs (Intel Xeon).", "Together these used 23 vCPU-minutes."]}}